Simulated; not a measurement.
{"formula": "Sr4MgFe2O6S2", "space_group": "P-4m2", "property": "relaxed structure and formation energy", "method": {"name": "r²SCAN", "program": "dft", "known_error": "On oxides and halides in our tests, it missed measured formation enthalpies by 0.07 eV per atom and volumes by 1% on average. Its competing phases and elements may have used any of our builds. Put on one zero, their energies agreed within 0.13 meV per atom in nine of ten, but about one magnetic run in fifty ended in another state."}, "notes": ["A learned potential took the relaxation's first steps, and DFT finished it. No distortion of lower symmetry was looked for, except any that an order of spins or orbitals brings, so the crystal may be unstable against one.", "The hull is built from a list of measured and predicted phases of these elements, in the same method. Most of those were relaxed by a learned potential and then loosely by DFT, which in a few left the potential's cell as it was.", "In our tests the cohesive energies of 22 transition metals missed by 0.4 eV per atom on average, and a compound carries its elements' errors in proportion.", "A label such as Sr1 counts that element's sites, in the structure's order.", "The relaxed crystal is itself among the listed phases, one from the Materials Project.", "Its gap is called direct or indirect in the zone of the magnetic cell, which is twice as large as the crystal's primitive cell and folds its bands.", "r²SCAN can choose the wrong magnetic order, or give one to a crystal that really has none."], "caution": "Some of these results are doubtful; see the notes after them.", "structure": {"cell": {"a": 3.877, "c": 16.111}, "sites": [["Sr", "2g", 0, 0.5, 0.192], ["Sr", "2g", 0, 0.5, 0.4141], ["Mg", "1a", 0, 0, 0], ["Fe", "2g", 0, 0.5, 0.6849], ["O", "2e", 0, 0, 0.2932], ["O", "2f", 0.5, 0.5, 0.2942], ["O", "2g", 0, 0.5, 0.567], ["S", "2g", 0, 0.5, 0.9037]], "relaxed_in": "r²SCAN", "before_relaxation": {"source": "a calculated one from the Materials Project", "space_group": "P-4m2", "cell": {"a": 3.955, "c": 16.146}, "sites": [["Sr", "2g", 0, 0.5, 0.1904], ["Sr", "2g", 0, 0.5, 0.414], ["Mg", "1a", 0, 0, 0], ["Fe", "2g", 0, 0.5, 0.6871], ["O", "2e", 0, 0, 0.2911], ["O", "2f", 0.5, 0.5, 0.2923], ["O", "2g", 0, 0.5, 0.5678], ["S", "2g", 0, 0.5, 0.9043]]}}, "values": {"formation_energy_eV_per_atom": -2.402, "energy_above_hull_meV_per_atom": 84, "cohesive_energy_eV_per_atom": 5.15, "band_gap_eV": 1.97, "gap_is_direct": false, "least_direct_gap_eV": 2.02, "density_g_per_cm3": 4.43, "volume_Å3_per_atom": 16.15, "magnetic_order": "antiferromagnetic", "kind_of_order_is_decided_in_this_method": true, "net_moment_μB_per_formula_unit": 0.0, "dimensions_of_bonding": 3, "is_polar": false, "nearest_neighbours_Å": {"Fe–O": 1.9, "Sr–O": 2.46, "Mg–S": 2.48}, "neighbours": {"Sr1": "4 O (2 at 2.53 and 2 at 2.54 Å) and 4 S at 3.15 Å", "Sr2": "9 O at 2.46 to 2.76 Å", "Mg": "4 S at 2.48 Å [MgS₄ tetrahedron, angles 103 to 113°]", "Fe": "5 O (1 at 1.90 and 4 at 1.97 Å) [FeO₅ square pyramid]", "O1 and O2": "2 Fe at 1.97 Å (159 to 160° apart) and 4 Sr at 2.53 to 2.75 Å", "O3": "1 Fe at 1.90 Å and 5 Sr (1 at 2.46 and 4 at 2.76 Å)", "S": "2 Mg at 2.48 Å (103° apart) and 4 Sr at 3.15 Å"}, "shortest_distances_of_other_pairs_Å": {"Sr–Fe": 3.17, "Sr–Sr": 3.58, "Sr–Mg": 3.65, "Mg–Mg": 3.88, "Fe–Fe": 3.88}, "lowest_mixture_of_other_formulas": [{"formula": "Sr2Fe2O5", "space_group": "Ima2", "share_of_atoms": 0.6, "formation_energy_eV_per_atom": -2.388}, {"formula": "SrS", "space_group": "Fm-3m", "share_of_atoms": 0.267, "formation_energy_eV_per_atom": -2.464, "structure_is_from": "the Materials Project"}, {"formula": "MgO", "space_group": "Fm-3m", "share_of_atoms": 0.133, "formation_energy_eV_per_atom": -2.973, "structure_is_from": "the Materials Project"}], "energy_above_that_mixture_meV_per_atom": 84}, "notes_on_the_results": {"notes": ["Through its 4 O and 4 S, Sr1 shares faces with 5 Sr, edges with 2 Mg and 4 Fe, and corners with 8 Sr and 4 Mg. Through its 9 O, Sr2 shares faces with 5 Sr and 4 Fe, edges with 4 Sr, and corners with 8 Sr and 1 Fe. Through its 4 S, Mg shares edges with 4 Sr, and corners with 8 Sr and 4 Mg (Mg–S–Mg 103°). Through its 5 O, Fe shares faces with 4 Sr, edges with 4 Sr, and corners with 1 Sr and 4 Fe (Fe–O–Fe 159 to 160°).", "The formation energy is relative to fcc Sr (ferromagnetic in r²SCAN, unlike the real metal; the moments lower that metal by about 8 meV per Sr atom), hcp Mg, ferromagnetic bcc Fe, O₂ molecules and orthorhombic S₈.", "Learned potentials relaxed some other structures of this formula and put them higher, and DFT didn't calculate them, so one may still be lower. The nearest is in space group Cm, and is estimated to lie about 25 meV per atom higher.", "Without a U, the gap in r²SCAN of a compound with moments on an open d shell can be several times too narrow."]}, "run_times": {"relaxation_and_ground_state": ["The learned potential PET-OMat, first guess at the structure, which DFT may not use (15 atoms): 7 s on 4 vCPUs (AMD EPYC).", "r²SCAN single point, 4 runs (15 atoms): from 15 s (32 k-points, spin-polarised) to 38 s (200 k-points, spin-polarised, light settings) on 4 vCPUs (AMD EPYC), summing to 1.8 min.", "r²SCAN single point, 11 runs (spin-polarised): from 17 s (15 atoms, 243 k-points, light settings) to 48 s (30 atoms, 100 k-points) on 16 vCPUs (AMD EPYC), summing to 5.5 min.", "r²SCAN relaxation, 2 runs (spin-polarised): 22 s (30 atoms, 16 k-points, 5 steps) and 25 s (15 atoms, 196 k-points, 6 steps) on 16 vCPUs (AMD EPYC).", "r²SCAN single point with band energies, 2 runs (30 atoms, 100 k-points, spin-polarised): 47 s (bands at 9 k-points) and 73 s (bands at 39 k-points) on 16 vCPUs (AMD EPYC).", "Together these used 2.3 vCPU-hours."]}}